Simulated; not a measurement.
{"formula": "CsCu2F5", "space_group": "P2_1/c", "property": "effective masses", "method": {"name": "r²SCAN without spin–orbit coupling or phonons, as the bare bands' conductivity masses, averaged over each edge's carriers at 300 K", "program": "The DFT code and BoltzTraP2 26.3.1"}, "notes": ["A carrier's mass is the harmonic mean over directions.", "The distance to the next band is the least at one k-point, among the states within 0.1 eV of the edge.", "The moments are held in their order, which a real crystal may have lost at 300 K. Another order, even of nearly the same energy, can halve or double a heavy mass.", "Values are capped at 50 mₑ. A heavier mass is only rough, and the interpolation's noise can make it far too light.", "Coordinates of k are in the reciprocal axes of the conventional cell.", "The remaining notes are on the crystal's structure and ground state.", "r²SCAN can choose the wrong magnetic order, or give one to a crystal that really has none."], "caution": "Some of these results are doubtful; see the notes after them.", "values": {"electron_mass_mₑ": 14, "electron_masses_by_direction_mₑ": {"at 5° from a": 9.6, "along b": 11, "at 5° from the normal to the ab plane": "over 50"}, "electron_density_of_states_mass_mₑ": 12, "effective_density_of_conduction_states_at_300_K_per_cm3": 1e+21, "conduction_bottom_at": "near k = (0.45, 0.3, −0.74)", "distance_to_the_next_conduction_band_of_its_spin_eV": 0.04, "hole_mass_mₑ": "over 50", "hole_masses_by_direction_mₑ": {"at 3° from a": "over 50", "along b": "over 50", "at 3° from the normal to the ab plane": "over 50"}, "hole_density_of_states_mass_mₑ": 19, "effective_density_of_valence_states_at_300_K_per_cm3": 2.1e+21, "valence_top_at": "zone-boundary point k = (0, 0.5, 0)", "distance_to_the_next_valence_band_of_its_spin_eV": 0.41}, "structure": {"cell": {"a": 7.119, "b": 7.397, "c": 11.051, "beta": 122.18}, "sites": [["Cs", "4e", 0.1243, 0.0273, 0.3808], ["Cu", "2a", 0, 0, 0], ["Cu", "2b", 0.5, 0, 0], ["Cu", "4e", 0.4973, 0.2302, 0.7613], ["F", "4e", 0.1906, 0.0278, 0.9292], ["F", "4e", 0.195, 0.2206, 0.1537], ["F", "4e", 0.1972, 0.6742, 0.645], ["F", "4e", 0.4247, 0.5238, 0.2488], ["F", "4e", 0.4785, 0.7465, 0.5261]], "relaxed_in": "r²SCAN", "starting_structure": "a measured one from the Crystallography Open Database"}, "ground_state": {"method": "r²SCAN", "program": "dft", "energy_above_hull_meV_per_atom": 0, "magnetic_order": "antiferromagnetic"}, "notes_on_the_results": {"notes": ["The conduction band comes within 0.02 eV of its bottom at a point near k = (0.44, 0.33, −0.78) too.", "Electrons, whose edge lies at a point near k = (0.45, 0.3, −0.74): 9.56 mₑ at 5° from a, 10.8 along b and 86 at 5° from the normal to the ab plane, with a harmonic mean of 14.4. Their band comes within 0.02 eV of that edge at a point near k = (0.44, 0.33, −0.78). Their density-of-states mass, with all bands and valleys, is 11.8 mₑ. At the edge's own wavevector, the next band of its spin lies 0.17 eV higher. Among the states within 0.1 eV of the edge, that vertical distance falls to about 0.04 eV.", "Holes, whose edge lies at the zone-boundary point k = (0, 0.5, 0): 95 mₑ at 3° from a, 110 along b and 380 at 3° from the normal to the ab plane, with a harmonic mean of 130. Their density-of-states mass, with all bands and valleys, is 19.4 mₑ. At the edge's own wavevector, the next band of its spin lies 0.48 eV lower. Among the states within 0.1 eV of the edge, that vertical distance falls to about 0.41 eV.", "HSE06 puts the conduction bottom at zone-boundary point k = (0, 0.5, 0.5), so the electrons' masses may differ from these.", "HSE06 puts the valence top at Γ, so the holes' masses may differ from these.", "The gap of these bands, 1.29 eV, is well under HSE06's, 4.54, but HSE06 can overstate the gaps of such compounds, so either may be the nearer.", "The remaining notes are on the crystal's structure and ground state.", "Without a U, the gap in r²SCAN of a compound with moments on an open d shell can be several times too narrow."], "on_the_method": {"known_error": "We have no test on magnets or on bands as narrow as its electrons' and holes', whose masses depend strongly on the functional, and whose real carriers often hop as small polarons."}}, "run_times": {"this_property": ["r²SCAN single point with band energies, 9 runs (32 atoms, 90 k-points, spin-polarised): from 40 s (bands at 1 k-point) to 2.1 min (bands at 150 k-points) on 16 vCPUs (AMD EPYC), summing to 15 min.", "BoltzTraP2, band interpolation and Boltzmann transport (32 atoms, 12 bands, 403 irreducible k-points): 7 s on 4 vCPUs (AMD EPYC).", "Together these used 4.1 vCPU-hours."]}}